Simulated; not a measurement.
{"series": "The ions of Ru(EtCp)(CO)ₙ, in the gas", "what_changes": "the number of CO ligands, n", "about": "These values are gathered from the members' own records, and the series may have further members that aren't given here. A pair of members is compared in the methods that have both. The methods disagree on it if two put it in opposite orders, each by more than any stated margin, and it's otherwise too close to tell if one is within that margin. Signs are counted likewise. A percentage is null where the mean size is within the margin. Agreement between methods doesn't show that they're right.", "quantities": [{"quantity": "the vertical ionisation energy, in eV", "methods_and_checks": ["Single points in PySCF, in a triple-zeta basis with diffuse functions (quadruple zeta for CCSD(T)), on ωB97X-D3(BJ) structures, with a shared spin–orbit shift and, unless the value is vertical, zero-point energy. A member may never have been made. The check that follows covers only the members that are marked as within it. On 24 measured vertical ionisation energies of transition metals' compounds (d⁰ and d¹⁰ halides and oxides, metallocenes and two carbonyls), ωB97M-V is off by a mean of 0.22 eV (2.3%), which passes the limit of 5% that was set beforehand, as do its trends."], "members": [{"member": "Ru(EtCp)", "note": "It's within the check.", "ωB97M-V": 5.55, "PBE0-D3(BJ)": 5.57, "r²SCAN-D4": 5.56, "B2GP-PLYP-D3(BJ)": 5.43, "CCSD(T)": 5.48}, {"member": "Ru(EtCp)(CO)", "ωB97M-V": 6.43, "PBE0-D3(BJ)": 6.49, "r²SCAN-D4": 6.5, "B2GP-PLYP-D3(BJ)": 6.34}, {"member": "Ru(EtCp)(CO)2", "ωB97M-V": 6.94, "PBE0-D3(BJ)": 7.01, "r²SCAN-D4": 7.03, "B2GP-PLYP-D3(BJ)": 6.93}], "agreement": {"margin": 0.05, "all methods": {"on_each_member's_sign": {"agree": 3, "disagree": 0}, "on_each_pair's_order": {"agree": 3, "disagree": 0}}, "PBE0-D3(BJ) against ωB97M-V": {"on_each_member's_sign": {"agree": 3, "disagree": 0}, "on_each_pair's_order": {"agree": 3, "disagree": 0}, "mean_difference": 0.05, "mean_absolute_difference_as_percent_of_the_mean_size": 0.8, "mean_absolute_difference_in_changes_between_members_as_percent_of_their_mean_size": 3.6}, "r²SCAN-D4 against ωB97M-V": {"on_each_member's_sign": {"agree": 3, "disagree": 0}, "on_each_pair's_order": {"agree": 3, "disagree": 0}, "mean_difference": 0.0567, "mean_absolute_difference_as_percent_of_the_mean_size": 0.9, "mean_absolute_difference_in_changes_between_members_as_percent_of_their_mean_size": 5.8}, "B2GP-PLYP-D3(BJ) against ωB97M-V": {"on_each_member's_sign": {"agree": 3, "disagree": 0}, "on_each_pair's_order": {"agree": 3, "disagree": 0}, "mean_difference": -0.0733, "mean_absolute_difference_as_percent_of_the_mean_size": 1.2, "mean_absolute_difference_in_changes_between_members_as_percent_of_their_mean_size": 7.9}}}, {"quantity": "the adiabatic ionisation energy, in eV", "methods_and_checks": ["Single points in PySCF, in a triple-zeta basis with diffuse functions (quadruple zeta for CCSD(T)), on ωB97X-D3(BJ) structures, with a shared spin–orbit shift and, unless the value is vertical, zero-point energy. A member may never have been made. Each ion has the lowest form that any start reached. Other isomers weren't searched for, and may lie lower. The check that follows covers only the members that are marked as within it. On 23 measured adiabatic ionisation energies of transition metals' compounds (small oxides, carbonyls, Cp compounds and three monofluorides), ωB97M-V is off by a mean of 0.22 eV (2.9%), which passes the limit of 5% that was set beforehand, as do its trends."], "members": [{"member": "Ru(EtCp)", "ωB97M-V": 5.52, "PBE0-D3(BJ)": 5.5, "r²SCAN-D4": 5.51, "B2GP-PLYP-D3(BJ)": 5.38, "CCSD(T)": 5.46}, {"member": "Ru(EtCp)(CO)", "ωB97M-V": 6.21, "PBE0-D3(BJ)": 6.29, "r²SCAN-D4": 6.38, "B2GP-PLYP-D3(BJ)": 6.17}, {"member": "Ru(EtCp)(CO)2", "note": "Ru(EtCp)(CO)2⁺ has 1 new Ru–H contact at a bonding distance (2.02 Å). So this value isn't comparable with an intact ion's.", "ωB97M-V": 6.53, "PBE0-D3(BJ)": 6.68, "r²SCAN-D4": 6.78, "B2GP-PLYP-D3(BJ)": 6.61}], "agreement": {"margin": 0.05, "all methods": {"on_each_member's_sign": {"agree": 3, "disagree": 0}, "on_each_pair's_order": {"agree": 3, "disagree": 0}}, "PBE0-D3(BJ) against ωB97M-V": {"on_each_member's_sign": {"agree": 3, "disagree": 0}, "on_each_pair's_order": {"agree": 3, "disagree": 0}, "mean_difference": 0.07, "mean_absolute_difference_as_percent_of_the_mean_size": 1.4, "mean_absolute_difference_in_changes_between_members_as_percent_of_their_mean_size": 16.8}, "r²SCAN-D4 against ωB97M-V": {"on_each_member's_sign": {"agree": 3, "disagree": 0}, "on_each_pair's_order": {"agree": 3, "disagree": 0}, "mean_difference": 0.137, "mean_absolute_difference_as_percent_of_the_mean_size": 2.4, "mean_absolute_difference_in_changes_between_members_as_percent_of_their_mean_size": 25.7}, "B2GP-PLYP-D3(BJ) against ωB97M-V": {"on_each_member's_sign": {"agree": 3, "disagree": 0}, "on_each_pair's_order": {"agree": 3, "disagree": 0}, "mean_difference": -0.0333, "mean_absolute_difference_as_percent_of_the_mean_size": 1.4, "mean_absolute_difference_in_changes_between_members_as_percent_of_their_mean_size": 21.8}}}, {"quantity": "the adiabatic electron affinity, in eV", "methods_and_checks": ["Single points in PySCF, in a triple-zeta basis with diffuse functions (quadruple zeta for CCSD(T)), on ωB97X-D3(BJ) structures, with a shared spin–orbit shift and, unless the value is vertical, zero-point energy. A member may never have been made. Each ion has the lowest form that any start reached. Other isomers weren't searched for, and may lie lower. The check that follows covers only the members that are marked as within it. On 36 measured adiabatic electron affinities of transition metals' compounds (mostly oxides and carbonyls, with only two halides), ωB97M-V is off by a mean of 0.20 eV (9.8%), which passes the limit of 12% that was set beforehand, as do its trends."], "members": [{"member": "Ru(EtCp)", "note": "The methods disagree on the spin of Ru(EtCp)⁻: the quintet is lower in ωB97M-V, by up to 0.06 eV. The relaxed Ru(EtCp)⁻ is taken as the triplet in every method.", "ωB97M-V": 0.38, "PBE0-D3(BJ)": 0.52, "r²SCAN-D4": 0.66, "B2GP-PLYP-D3(BJ)": 0.5, "CCSD(T)": 0.65}, {"member": "Ru(EtCp)(CO)", "ωB97M-V": 1.06, "PBE0-D3(BJ)": 1.17, "r²SCAN-D4": 1.29, "B2GP-PLYP-D3(BJ)": 1.35}, {"member": "Ru(EtCp)(CO)2", "ωB97M-V": 1.69, "PBE0-D3(BJ)": 1.73, "r²SCAN-D4": 1.81, "B2GP-PLYP-D3(BJ)": 2.11}], "agreement": {"margin": 0.05, "all methods": {"on_each_member's_sign": {"agree": 3, "disagree": 0}, "on_each_pair's_order": {"agree": 3, "disagree": 0}}, "PBE0-D3(BJ) against ωB97M-V": {"on_each_member's_sign": {"agree": 3, "disagree": 0}, "on_each_pair's_order": {"agree": 3, "disagree": 0}, "mean_difference": 0.0967, "mean_absolute_difference_as_percent_of_the_mean_size": 9.3, "mean_absolute_difference_in_changes_between_members_as_percent_of_their_mean_size": 7.6}, "r²SCAN-D4 against ωB97M-V": {"on_each_member's_sign": {"agree": 3, "disagree": 0}, "on_each_pair's_order": {"agree": 3, "disagree": 0}, "mean_difference": 0.21, "mean_absolute_difference_as_percent_of_the_mean_size": 20.1, "mean_absolute_difference_in_changes_between_members_as_percent_of_their_mean_size": 12.2}, "B2GP-PLYP-D3(BJ) against ωB97M-V": {"on_each_member's_sign": {"agree": 3, "disagree": 0}, "on_each_pair's_order": {"agree": 3, "disagree": 0}, "mean_difference": 0.277, "mean_absolute_difference_as_percent_of_the_mean_size": 26.5, "mean_absolute_difference_in_changes_between_members_as_percent_of_their_mean_size": 22.9}}}, {"quantity": "the peak of the total cross section for ionisation by electrons, in Å²", "methods_and_checks": ["The binary-encounter-Bethe (BEB) model, on PySCF's Hartree–Fock orbitals with its threshold moved to DFT's ionisation energy, or on G₀W₀'s levels from ωB97X-D3(BJ). Both have core potentials beyond Ne. On 1 measured peak cross section of a transition metal's compound, BEB on Hartree–Fock's levels is off by 0.30 Å² (2.0%), but that is too few to judge."], "members": [{"member": "Ru(EtCp)", "BEB on Hartree–Fock's levels": 23.3, "BEB on G₀W₀'s levels": 27.9}, {"member": "Ru(EtCp)(CO)", "BEB on Hartree–Fock's levels": 23.9, "BEB on G₀W₀'s levels": 28.6}, {"member": "Ru(EtCp)(CO)2", "BEB on Hartree–Fock's levels": 25.2, "BEB on G₀W₀'s levels": 29.9}], "agreement": {"BEB on G₀W₀'s levels against BEB on Hartree–Fock's levels": {"on_each_member's_sign": {"agree": 3, "disagree": 0}, "on_each_pair's_order": {"agree": 3, "disagree": 0}, "mean_difference": 4.67, "mean_absolute_difference_as_percent_of_the_mean_size": 19.3, "mean_absolute_difference_in_changes_between_members_as_percent_of_their_mean_size": 5.3}}}, {"quantity": "the mean static electronic polarisability, in Å³", "methods_and_checks": ["ωB97M-V without its VV10 term, in PySCF, with all electrons in x2c-TZVPPall and diffuse functions. The polarisability is the electronic part alone, from the dipole in small static fields. The check that follows covers only the members that are marked as within it. On 16 measured polarisabilities (of hydrides, halides, three metallocenes and OsO4), ωB97M-V is off by a mean of 0.31 Å³ (3.6%), which passes the limit of 6% that was set beforehand, as do its trends."], "members": [{"member": "Ru(EtCp)", "ωB97M-V": 17.5}, {"member": "Ru(EtCp)(CO)", "ωB97M-V": 18.9}, {"member": "Ru(EtCp)(CO)2", "ωB97M-V": 21.0}]}]}